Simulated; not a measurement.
{"formula": "MoSe2", "space_group": "P6_3/mmc", "property": "phonon spectrum", "method": {"name": "harmonic phonons by finite displacements in r²SCAN+rVV10", "program": "The DFT code for the forces and phonopy 4.13 for the interpolation, with our own scripts for the force constants and sums", "known_error": "In our tests of r²SCAN on insulators without moments, the highest optical frequency at Γ, without any longitudinal shift, was typically 1.3% from the measured one (91 crystals) and the entropy at 298 K 1.2% (62), with nine in ten within about 6 and 4%, but one soft polar mode was 30% too low."}, "notes": ["The force constants are from frozen waves at 8 distinct wavevectors, on a superlattice that is at least 11 Å across.", "The LO–TO splitting is from Born charges and ε∞ found by perturbation theory with r²SCAN.", "The sums over the modes are given whether or not the crystal survives to each temperature, and leave out anharmonicity and thermal expansion.", "An instability between the calculated wavevectors could be missed, as could a weak one to a uniform strain.", "The Debye temperature is that of a Debye spectrum with the same mean frequency, and can lie far from the usual one, which rests on the sound waves.", "The dispersion's lines are in the reciprocal axes of the conventional cell, and run from Γ up to the wave that doubles the primitive cell. A point with * is interpolated, which is least sure for the lowest branches, and can make a real mode imaginary. At ζ = 0 the longitudinal modes have their shift for that direction.", "The remaining notes are on the crystal's structure and ground state.", "A real form can lie above another if it is made at high pressure or temperature. DFT can also misrank two forms, as r²SCAN puts rutile above anatase, and hcp Co above bcc."], "caution": "Some of these results are doubtful; see the notes after them.", "values": {"has_imaginary_modes": false, "highest_frequency_cm-1": 356, "optical_frequencies_at_gamma_cm-1": [18, 18, 38, 168, 168, 169, 169, 244, 248, 287, 287, 287, 287, 353, 356], "frequencies_at_zone_boundary_cm-1": {"A": [13, 13, 13, 13, 27, 27, 168, 168, 168, 168, 246, 246, 287, 287, 287, 287, 355, 355], "M": [108, 112, 132, 137, 163, 163, 183, 186, 203, 207, 221, 223, 281, 281, 294, 295, 296, 296], "L": [110, 110, 134, 134, 163, 163, 185, 185, 204, 204, 222, 222, 281, 281, 294, 294, 296, 296]}, "dispersion_cm-1": {"(ζ, 0, 0)": {"ζ = 0": [0, 0, 0, 18, 18, 38, 168, 168, 169, 169, 244, 248, 287, 287, 287, 290, 353, 356], "ζ = 1/8*": [28, 40, 48, 51, 72, 73, 170, 172, 180, 182, 237, 240, 287, 288, 290, 292, 345, 347], "ζ = 1/4*": [67, 74, 83, 86, 128, 131, 176, 178, 199, 203, 223, 224, 287, 287, 293, 295, 325, 326], "ζ = 3/8*": [103, 106, 109, 117, 156, 161, 181, 183, 205, 211, 217, 220, 283, 284, 293, 295, 304, 305], "ζ = 1/2": [108, 112, 132, 137, 163, 163, 183, 186, 203, 207, 221, 223, 281, 281, 294, 295, 296, 296]}, "(ζ, ζ, 0)": {"ζ = 0": [0, 0, 0, 18, 18, 38, 168, 168, 169, 169, 244, 248, 287, 287, 287, 290, 353, 356], "ζ = 1/6": [82, 83, 101, 103, 133, 138, 182, 183, 201, 206, 219, 219, 287, 288, 293, 294, 318, 319], "ζ = 1/4*": [123, 125, 129, 133, 148, 148, 196, 197, 202, 208, 213, 213, 280, 282, 295, 295, 297, 297], "ζ = 1/3": [126, 126, 136, 143, 164, 164, 195, 195, 205, 208, 208, 208, 276, 276, 286, 287, 301, 301], "ζ = 1/2": [108, 112, 132, 137, 163, 163, 183, 186, 203, 207, 221, 223, 281, 281, 294, 295, 296, 296]}, "(0, 0, ζ)": {"ζ = 0": [0, 0, 0, 18, 18, 38, 168, 168, 169, 169, 244, 248, 287, 287, 287, 287, 355, 356], "ζ = 1/8*": [4, 4, 7, 18, 18, 38, 168, 168, 169, 169, 244, 247, 287, 287, 287, 287, 355, 356], "ζ = 1/4*": [7, 7, 15, 17, 17, 35, 168, 168, 169, 169, 244, 247, 287, 287, 287, 287, 355, 356], "ζ = 3/8*": [10, 10, 15, 15, 21, 32, 168, 168, 169, 169, 245, 246, 287, 287, 287, 287, 355, 355], "ζ = 1/2": [13, 13, 13, 13, 27, 27, 168, 168, 168, 168, 246, 246, 287, 287, 287, 287, 355, 355]}}, "density_of_states": {"bin_width_cm-1": 20, "percent_of_modes": [0, 1, 2, 3, 4, 7, 9, 6, 5, 10, 16, 4, 0, 2, 25, 4, 2, 1]}, "mean_frequency_cm-1": 204, "mean_frequency_by_element_cm-1": {"Mo": 233, "Se": 189}, "debye_temperature_of_the_mean_frequency_K": 391, "widest_gap_cm-1": 28, "branch_groups": [{"branches": 12, "range_cm-1": [0, 248], "kinetic_energy_percent": {"Se": 82, "Mo": 18}}, {"branches": 6, "range_cm-1": [276, 356], "kinetic_energy_percent": {"Mo": 65, "Se": 35}}], "zero_point_energy_meV_per_atom": 37.9, "vibrational_free_energy_meV_per_atom": {"50 K": 38, "100 K": 35, "200 K": 20, "298 K": -5, "600 K": -125, "1000 K": -341}, "vibrational_entropy_J_per_K_mol_atoms": {"50 K": 2.3, "100 K": 8.3, "200 K": 20.2, "298 K": 28.9, "600 K": 45.5, "1000 K": 58.1}, "isochoric_heat_capacity_J_per_K_mol_atoms": {"50 K": 4.8, "100 K": 13.1, "200 K": 20.6, "298 K": 22.8, "600 K": 24.4, "1000 K": 24.7}, "isochoric_specific_heat_at_298_K_J_per_g_K": 0.269, "mean_on_site_force_constant_N_per_m": {"Mo": 353, "Se": 188}, "rms_displacement_along_one_axis_at_298_K_Å": {"Mo": 0.072, "Se": 0.08}, "rms_displacement_along_one_axis_at_0_K_Å": {"Mo": 0.032, "Se": 0.037}, "rms_displacement_by_axis_at_298_K_Å": {"Mo": {"c": 0.084, "perpendicular to c": 0.065}, "Se": {"c": 0.087, "perpendicular to c": 0.076}}}, "measured": ["Measured: heat capacity 70.59 J/(mol K) (298.15 K, adiabatic calorimetry).", "Measured: heat capacity 70.584 J/(mol K) (298.15 K).", "Measured: heat capacity 70.6 J/(mol K), or 23.5 J/(K·mol of atoms) (298.15 K).", "Measured on MoSe2 (2H, P63/mmc): highest zone-centre phonon 353 cm⁻¹ (few layers, film, 2 layers, 300 K, confocal Raman).", "Measured on MoSe2 (bilayer, P63/mmc): highest zone-centre phonon 354 cm⁻¹ (few layers, 2 layers, 4 K, near-resonant Raman).", "Measured: standard entropy 89.1 J/(mol K) (298.15 K, low-temperature heat capacity).", "Measured: standard entropy 89.07 J/(mol K) (298.15 K, adiabatic calorimetry)."], "structure": {"cell": {"a": 3.309, "c": 13.224}, "sites": [["Mo", "2b", 0, 0, 0.25], ["Se", "4f", "1/3", "2/3", 0.1248]], "relaxed_in": "r²SCAN+rVV10", "starting_structure": "a calculated one from the Materials Project"}, "ground_state": {"method": "r²SCAN+rVV10", "program": "dft", "energy_above_hull_meV_per_atom": 6, "magnetic_order": "none"}, "notes_on_the_results": {"notes": ["The optical frequencies at Γ are without the shift of the longitudinal modes, which takes none above the highest.", "The zone's boundary is listed only where a wave doubles the cell. The softest mode there has 62% of its kinetic energy on Se and 38% on Mo, and moves the atoms mostly perpendicular to c.", "The displacements are rough, since they rest on long waves that slide layers, chains or molecules past one another.", "The remaining notes are on the crystal's structure and ground state.", "The crystal lies 6 meV per atom above another structure of this formula, one from the Materials Project in space group R3m.", "At its size, the gap in r²SCAN+rVV10 is typically 20 to 40% too narrow, by our tests, and can be under half the real one."]}, "run_times": {"this_property": ["r²SCAN+rVV10 single point (6 atoms, 432 k-points): 11 s on 4 vCPUs (AMD EPYC).", "r²SCAN+rVV10 single point, 21 runs: from 15 s (6 atoms, 432 k-points) to 2.2 min (36 atoms, 72 k-points) on 16 vCPUs (AMD EPYC), summing to 19 min.", "r²SCAN DFPT permittivity and Born charges with their ground state (6 atoms, 128 k-points, further k-points of its own for the field's response): 27 s on 4 vCPUs (Intel Xeon 6975P-C).", "phonopy, phonon spectrum and thermal properties from given force constants (6 atoms): 1 s on 4 vCPUs (Intel Xeon).", "phonopy, phonon density of states from given force constants (6 atoms): 1 s on 4 vCPUs (Intel Xeon).", "phonopy, phonon dispersion from given force constants (6 atoms): 1 s on 4 vCPUs (Intel Xeon).", "Together these used 5.0 vCPU-hours."]}}